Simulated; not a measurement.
{"material": "rutile TiO₂ with 1 Zr for Ti in 8 formula units, as a (110) film clamped to the lattice of RuO₂", "wanted": "its permittivity, soft modes and gap, as a capacitor's dielectric", "series": ["rutile TiO₂ with 1 Zr for Ti in 8 formula units, as a (hkl) film clamped to the lattice of RuO₂: the film's plane changes", "rutile TiO₂ with 1 Zr for Ti in 8 formula units, as a (110) film clamped to the lattice of an electrode: the electrode changes", "rutile TiO₂ with 1 M for Ti in 8 formula units, as a (110) film clamped to the lattice of RuO₂: M changes"], "method": "Plane-wave PAW DFT in VASP 6.6.1 (a patched build, r10 and r13), at 0 K and without spin, in a neutral periodic cell, Ti₇ZrO₁₆. It has a cutoff of 600 eV, mostly the GW potentials, a correction for Pulay stress, and 16 k-points, moved a quarter of a step off Γ. The learned potential PET-MAD searched for distortions from 33 shaken starts, and PBEsol relaxed its lowest minimum. Each functional relaxed the atoms and the lattice itself, and went on downhill wherever a vibration at Γ was unstable, alone or with a strain, whose stiffness was taken from the learned potential. So only distortions with this cell's period were tried. The film is a bulk cell with no surfaces, which can stretch and shear out of its plane. Its strain is counted from the stress-free cell's lattice in the same functional, with the shear that its dopants' order gives it, and is positive in tension. The electrode gives only its lattice, which is relaxed in that functional without spin. The misfit is between the two crystals' lattices, each averaged to its ideal phase's symmetry. Force constants are by central differences: along all 69 directions in PBEsol, and along the soft and polar ones (14 in r²SCAN+rVV10 and 20 in the LDA) in the others, with PBEsol's between the rest. Optical permittivities and Born charges are by perturbation theory, which VASP doesn't have for meta-GGAs. So each permittivity that is labelled r²SCAN+rVV10 has that functional's structure and forces, but PBEsol's optical part and Born charges on that structure. For fields of 1 MV/cm, the atoms are relaxed at fixed strain under the field's forces on their zero-field Born charges, with the symmetry that the field leaves. Gaps are on a finer mesh through Γ. A hybrid's is for the r²SCAN+rVV10 structure, as PBEsol's gap there plus the hybrid's change from it on a coarse mesh. The dielectric-dependent hybrid is PBE0 with its share of exact exchange set to 1 over PBEsol's mean optical permittivity there.", "definitions": "Permittivities are relative and at fixed strain, for one domain with classical ions at 0 K, and have no part from moving walls, hopping defects or carriers. a, b and c are the conventional axes of the ideal rutile structure, as this cell deforms them. Where it shears them, values along a, b and c are along the three perpendicular directions that lie nearest to them. A mean is a third of the trace. A numerical range is for every force constant being 0.1 eV/Å² stiffer or softer, and a permittivity is given as over a value where a direction that carries a dipole is too flat to resolve. The permittivity between two fields is the change in electric displacement over the change in field, each applied to the relaxed cell. An axis's soft mode is the lowest transverse vibration that gives at least a tenth of the ions' permittivity along it, or else the one that gives most. Where several give about a tenth, a slight change in the forces can change which that is. Even with no strain, a film's plane can split equal vibrations, and so their share. A negative frequency is an imaginary one. A polar distortion is one that allows a polarisation which the ions on their ideal sites wouldn't, and may be only a dopant's off-centring. Shifts are from the nearest ideal sites, less the anions' mean shift. Their polarisation has no part from the electrons, and includes that of the atoms that move around a dopant or vacancy, which isn't ferroelectricity. Space groups hold within 0.012 Å, and coordinations are Hoppe's effective ones. A cell's framework is the bonds of the cations on Ti's sites, up to 1.3 times each one's mean length. The cell counts as its phase while it keeps most of the ideal framework's bonds, gains few others, and keeps roughly its shape, so it may be tilted, distorted, or rebuilt around a dopant.", "known_errors": ["Against measurements, where the first method is judged by marks that were set beforehand. In these checks alone, a cell with any polar distortion counts as having a 1/ε of 0, since none of the measured crystals is ferroelectric.", "1/ε of rutile, anatase, SnO₂ and GeO₂ at room temperature, in r²SCAN+rVV10, PBEsol and the LDA: 7 values are off by a mean 27%, 31% and 21%, or with signs −23%, −31% and −19% (mark 20%). That misses.", "1/ε of rutile, titanates and BaZrO₃ under 50 K, in r²SCAN+rVV10, PBEsol and the LDA: 6 values are off by a mean 32%, 49% and 31%, or with signs −27%, −49% and −2.7% (mark 20%). That misses.", "1/ε between undoped oxides or their axes, in r²SCAN+rVV10, PBEsol and the LDA: 20 changes are off by 23%, 24% and 26% of their mean size (mark 50%); the sign is right in 20, 20 and 20 of 20 (mark 80%). That passes. Scored again afterwards, with each polar cell's own permittivity: 20 changes are off by 24%, 26% and 26% of their mean size; the sign is right in 20, 19 and 20 of 20.", "1/ε with doping or alloying, in rutile, perovskites and MgO, where Al in rutile has only a sign, in r²SCAN+rVV10, PBEsol and the LDA: 7 changes are off by 132%, 122% and 136% of their mean size (mark 50%); the sign is right in 8, 5 and 7 of 10 (mark 80%). That misses. Scored again afterwards, with each polar cell's own permittivity: 7 changes are off by 62%, 72% and 63% of their mean size; the sign is right in 8, 6 and 7 of 10.", "Anatase's soft mode under strain, with no measurement on strained rutile, in r²SCAN+rVV10, PBEsol and the LDA: 3 changes are off by 113%, 121% and 62% of their mean size (mark 50%); the sign is right in 3, 3 and 3 of 3 (mark 100%). That misses.", "SrTiO₃'s permittivity between ±1 MV/cm at room temperature, from a fit that is probably extrapolated, and which of two directions in rutile a field lowers more, in r²SCAN+rVV10, PBEsol and the LDA: 1 value is off by 39%, 54% and 17%, or with signs 39%, 54% and 17% (mark 30%); the sign is right in 1, 1 and 1 of 1 (mark 100%). That misses.", "Undoped oxides' soft modes at room temperature, in r²SCAN+rVV10, PBEsol and the LDA: 11 values are off by a mean 17%, 27% and 15%, or with signs −14%, −27% and −9% (mark 15%). That misses.", "Lattice constants from rutile to RuO₂, IrO₂ and SnO₂, in r²SCAN+rVV10, PBEsol and the LDA: 6 changes are off by 10%, 17% and 16% of their mean size (mark 20%); the sign is right in 6, 6 and 6 of 6 (mark 100%). That passes.", "Undoped oxides' lattice constants at room temperature, in r²SCAN+rVV10, PBEsol and the LDA: 12 values are off by a mean 0.2%, 0.3% and 1.2%, or with signs −0.2%, −0.3% and −1.2% (mark 0.5%). That passes.", "Undoped oxides' optical permittivity, which for the first method is PBEsol's on its structure, in r²SCAN+rVV10, PBEsol and the LDA: 7 values are off by a mean 15%, 16% and 15%, or with signs 15%, 16% and 15% (mark 10%). That misses.", "Undoped oxides' gaps, mostly optical ones, in HSE06, the dielectric-dependent hybrid, r²SCAN+rVV10, PBEsol and the LDA: 18 values are off by a mean 8%, 6%, 29%, 42% and 40%, or with signs −2.6%, 3.0%, −29%, −42% and −40% (mark 10%); 11 changes are off by 38%, 20%, 38%, 48% and 43% of their mean size (mark 50%); the sign is right in 10, 11, 10, 9 and 10 of 11 (mark 80%). That passes.", "Undoped rutile TiO₂ is much too soft here. Its permittivity in r²SCAN+rVV10 is about 270 along a and 440 along c, against a measured 90 and 167 at room temperature, and 115 and 251 at 4 K (Samara and Peercy). So it probably turns polar too readily with strain or dopants. In PBEsol even the stress-free crystal distorts, by its vibration at (½, ½, ¼), which the real one doesn't.", "A ferroelectric cell's permittivity is that of one frozen domain. So a dopant or strain that makes it more polar can lower it here, and yet raise it at room temperature, by bringing the Curie point nearer. No such permittivity has a check against measurements.", "A finer k-mesh moved a soft mode's force constant by up to 0.1 eV/Å² in rutile, anatase and SrTiO₃, which is about 3% of a permittivity of 100, and 30% of one of 1,000. Equivalent axes can differ by as much. Four cases were repeated whole on finer meshes, which moved their gaps by under 1%.", "In the first 63 repeats in Quantum ESPRESSO, with other potentials, PBEsol's 1/ε differed by a median 3%. Soft crystals differed more: KTaO₃'s permittivity was about 330 here and 2,500 there, and BaO's 109 and 75.", "A doped cell is one arrangement, and not an average over them. So the arrangement, and the cell's shape, can decide the sign of a change, and of a trend with the share.", "The learned potential slightly favours polar forms. Of the first 135 cells that were searched again from another seed, two ended lower, by 1 and 4 meV per formula unit. "], "doubts": ["Some of these results are doubtful; see the notes after them."], "static_permittivity_normal_to_the_film": {"PBEsol": 277, "LDA": 179}, "mean_static_permittivity": {"PBEsol": 530, "LDA": 315}, "principal_static_permittivities": {"PBEsol": [167, 237, 1200], "LDA": [179, 202, 560]}, "optical_permittivity_along_a_b_c": {"PBEsol": [7.09, 7.09, 8.11], "LDA": [7.28, 7.28, 8.24]}, "normal to the film": {"static_permittivity's_numerical_range": {"PBEsol": [231, "no upper bound"], "LDA": [168, 193]}, "permittivity_between_fields_of_±1_MV_per_cm": {"PBEsol": 366, "LDA": 212}, "polarisation_gained_in_each_field_uC_per_cm2": {"PBEsol": [30.66, 34.0], "LDA": [13.17, 24.11]}, "energy_stored_in_each_field_J_per_cm3": {"PBEsol": [14.54, 14.89], "LDA": [6.21, 12.55]}}, "soft_mode_along_a_b_c_per_cm": {"PBEsol": [79, 25, 25], "LDA": [45, 45, 45]}, "its_share_of_the_ions'_permittivity": {"PBEsol": [0.12, 0.46, 0.54], "LDA": [0.16, 0.16, 0.27]}, "the_cell's_lowest_and_highest_optical_vibration_per_cm": {"PBEsol": [25, 826]}, "gap_eV": {"PBEsol": 1.99, "LDA": 1.95, "HSE06": 3.56, "dielectric-dependent hybrid": 3.18}, "dielectric-dependent_hybrid's_share_of_exact_exchange": 0.132, "space_group": {"r²SCAN+rVV10": "P1, with a polar distortion", "PBEsol": "P1, with a polar distortion", "LDA": "C2, with a polar distortion"}, "a_b_c_A": {"PBEsol": [4.529, 4.529, 3.094], "LDA": [4.482, 4.482, 3.077]}, "angles_deg": {"PBEsol": [90.0, 90.0, 89.2], "LDA": [90.0, 90.0, 89.2]}, "volume_per_formula_unit_A3": {"PBEsol": 31.73, "LDA": 30.91}, "mean_polar_shift_of_Ti_along_a_b_c_A": {"PBEsol": [0.027, 0.017, 0.026], "LDA": [0.013, 0.013, 0.0]}, "polarisation_of_the_ions'_shifts_by_formal_charges_uC_per_cm2": {"PBEsol": 4.9, "LDA": 4.1}, "as_a_film": {"normal_along_a_b_c": [0.71, 0.71, 0.0], "electrode's_a_c_A": {"PBEsol": [4.466, 3.094], "LDA": [4.43, 3.077]}, "strain_of_a_c_that_sets_the_plane_percent": {"PBEsol": [-3.63, 3.79], "LDA": [-3.46, 3.96]}, "mean_stress_in_the_plane_GPa": {"PBEsol": 0.9, "LDA": 1.3}, "energy_over_the_stress-free_cell_meV_per_formula_unit": {"PBEsol": 67.3, "LDA": 73.2}}, "changes": {"from": "rutile TiO₂ with 1 Zr for Ti in 8 formula units, as a (110) film at 0% biaxial strain", "1000 over the static permittivity normal to the film": {"PBEsol": -0.9, "LDA": -1.8, "methods_agree_on_the_sign": "yes"}, "1000 over the mean static permittivity": {"PBEsol": -2.3, "LDA": -2.4, "methods_agree_on_the_sign": "yes"}, "the permittivity between fields of ±1 MV/cm normal to the film": {"PBEsol": 214.0, "LDA": 87.0, "methods_agree_on_the_sign": "yes"}, "the gap, in eV": {"PBEsol": 0.0, "LDA": 0.01, "HSE06": 0.03, "dielectric-dependent hybrid": -0.05, "methods_agree_on_the_sign": "no"}}, "notes_on_the_results": {"doubts": ["In r²SCAN+rVV10 and PBEsol a vibration that carries a dipole is so soft that the static permittivity normal to the film is uncertain by more than 20%.", "The functionals end in different space groups, which adds to their differences.", "The dopants have one of several orientations to the film, the same at every strain. In the stress-free cell, PBEsol's permittivity is 223 normal to this plane, and 166 to 223 over the planes that are equivalent without dopants or distortions.", "In r²SCAN+rVV10 and PBEsol a field of 1 MV/cm seems to switch the cell to another polarisation or form, which may even lie slightly lower, so the permittivity between the fields includes that jump, and may not be reversible.", "In the LDA a field of 1 MV/cm polarises it over 50% more than its static permittivity would, so it's probably driven into or near another form, and may not come back.", "In r²SCAN+rVV10, PBEsol and the LDA the cell is polar, so its permittivity may be a frozen ferroelectric's, and far from that at room temperature."]}, "run_times": ["a search with the learned potential PET-MAD, 3 runs (12 to 24 atoms): 31 to 99 s each on 16 vCPUs (AMD EPYC, Intel Xeon).", "PBEsol relaxation in VASP, 6 runs (12 to 24 atoms): 217 to 1,228 s each on 16 vCPUs (AMD EPYC).", "PBEsol forces on displaced atoms in VASP, 20 runs (24 atoms): 581 to 2,038 s each on 16 vCPUs (AMD EPYC, Intel Xeon).", "r²SCAN+rVV10 relaxation in VASP, 3 runs (12 to 24 atoms): 955 to 1,041 s each on 16 vCPUs (AMD EPYC, Intel Xeon).", "PBEsol permittivity and Born charges by perturbation theory in VASP, 3 runs (24 atoms): 1,084 to 1,167 s each on 16 vCPUs (AMD EPYC).", "r²SCAN+rVV10 forces on displaced atoms in VASP, 12 runs (24 atoms): 425 to 1,008 s each on 16 vCPUs (AMD EPYC, Intel Xeon).", "r²SCAN+rVV10 relaxation under constant forces in VASP, 9 runs (24 atoms): 792 to 1,907 s each on 16 vCPUs (AMD EPYC, Intel Xeon).", "r²SCAN+rVV10 levels on a fine mesh in VASP (24 atoms): 841 s on 16 vCPUs (AMD EPYC).", "PBEsol relaxation under constant forces in VASP, 2 runs (24 atoms): 972 to 1,062 s each on 16 vCPUs (Intel Xeon).", "PBEsol levels on a fine mesh in VASP, 3 runs (24 atoms): 217 to 282 s each on 16 vCPUs (AMD EPYC, Intel Xeon).", "LDA relaxation in VASP, 3 runs (12 to 24 atoms): 389 to 660 s each on 16 vCPUs (AMD EPYC).", "LDA forces on displaced atoms in VASP, 5 runs (24 atoms): 293 to 774 s each on 16 vCPUs (AMD EPYC, Intel Xeon).", "LDA permittivity and Born charges by perturbation theory in VASP (24 atoms): 1,104 s on 16 vCPUs (AMD EPYC).", "LDA relaxation under constant forces in VASP, 2 runs (24 atoms): 428 to 454 s each on 16 vCPUs (AMD EPYC, Intel Xeon).", "LDA levels on a fine mesh in VASP (24 atoms): 261 s on 16 vCPUs (AMD EPYC).", "HSE06 single point in VASP, 2 runs (24 atoms): 403 to 707 s each on 32 vCPUs (AMD EPYC, Intel Xeon).", "dielectric-dependent hybrid single point in VASP (24 atoms): 429 s on 32 vCPUs (Intel Xeon)."]}